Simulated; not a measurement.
{"formula": "CaSc2O4", "space_group": "Cmcm", "property": "point defect", "of": {"defect": "Sc vacancy"}, "method": {"name": "HSE06 supercell at one k-point, with the atoms held where r²SCAN left them after a search in PBEsol, and corrected for its size", "program": "VASP 6.6.1, with our DFT code for the band gap and the permittivities, and pydefect 0.10.1 for the correction", "known_error": "This sort of defect wasn't checked systematically, but donors' levels deeper than 0.1 eV were 0.3 eV from measured ones on average, and anion vacancies' 0.5 eV; it binds localised holes less deeply than our study in r²SCAN, by up to 2 eV in the widest gaps."}, "notes": ["Charges from +3 to −3 were calculated, in a supercell of 98 atoms whose images lie 10.3 Å apart. There, at one mean-value k-point, away from Γ, VASP relaxed 48 defect structures with PBEsol, and then, with r²SCAN, the best at each charge that the defect held. A relaxation stops, often at its first step in the second functional, once it is predicted to gain under 4 meV more in the first or 8 meV in the second, and that gain is counted. One that runs out of steps may have up to 50 meV left. The size correction (after Kumagai and Oba) uses a static permittivity of 18 to 23 by axis.", "At a charge of −1 or above, the vacancy's holes can bond the anions around it in many ways. So further starting structures brought those anions together, or moved one towards the empty site. The most promising new structures, if any, were also relaxed in r²SCAN, and count where it finds them clearly lower. A still lower one isn't ruled out.", "Only the nearest neighbours are listed, so longer bonds may be left out.", "The remaining notes are on the crystal's structure and ground state.", "The gap in r²SCAN is typically 20 to 30% too narrow, by our tests."], "caution": "Some of these results are doubtful; see the notes after them.", "structure": {"cell": {"a": 3.111, "b": 10.277, "c": 10.363}, "sites": [["Ca", "4c", 0, 0.1121, 0.25], ["Sc", "8f", 0, 0.3663, 0.0724], ["O", "4a", 0, 0, 0], ["O", "4c", 0, 0.4505, 0.25], ["O", "8f", 0, 0.2657, 0.61]], "relaxed_in": "r²SCAN", "starting_structure": "a calculated one from the Alexandria database"}, "values": {"host_band_gap_eV": 4.49, "stable_charges": null, "transition_levels": [{"charges": "+3/+1", "above_valence_band_eV": null, "below_conduction_band_eV": null}, {"charges": "+1/-2", "above_valence_band_eV": 1.27, "below_conduction_band_eV": 3.21}, {"charges": "-2/-3", "above_valence_band_eV": 1.57, "below_conduction_band_eV": 2.91}]}, "ground_state": {"method": "r²SCAN", "program": "our DFT code", "energy_above_hull_meV_per_atom": 16, "magnetic_order": "none"}, "notes_on_the_results": {"notes": ["VASP then ran HSE06 on seven of the defect's structures and on the perfect cell, with the atoms held. Those are the states that were stable in r²SCAN or might become so, and the hybrid hasn't tested any other charge. The valence-band top is the perfect cell's highest level, moved by r²SCAN's step from its k-point to the true top, and the gap of 4.5 eV is HSE06's by our DFT code.", "The study in r²SCAN has these doubts. At a charge of +3, but for the move of the valence-band top to HSE06's, holes are bound hardly more deeply than in the perfect crystal, if at all, and may lie on the host. So that charge isn't counted. By this method a hole also traps itself in the perfect crystal, by 0.48 eV, so no more than the rest of its depth binds it to the defect. Whether a charge more positive than +1 is stable isn't known, since that turns on an energy that this method can't give. The hybrid ran only on its structures, so a level beside a charge of +3 isn't settled here either.", "As the Fermi level rises through the gap, the defect's charge seems to go from +3 to +1, then −2, then −3. (+3/+1) isn't settled: at a charge of +2, its electron might trap itself in so polar a crystal, and no distortion that would trap it was calculated. Whatever that state's energy, the charges +3 and +1 cross 0.29 eV above the valence-band top and 4.20 eV below the conduction-band bottom. The charge of +1 may not be stable at all, since the state at a charge of +2 may lie lower. (+1/−2) lies 1.27 eV above the valence-band top and 3.21 eV below the conduction-band bottom. It takes more than one electron at once (negative U), and there the charge 0 lies 0.09 eV higher and −1 lies 0.24 eV higher. (−2/−3) lies 1.57 eV above the valence-band top and 2.91 eV below the conduction-band bottom.", "Counting from the valence-band top, the study from r²SCAN's energies, in the same gap, has (+3/+1) unsettled at 0.21 eV; (+1/−2) unsettled at 1.03 eV; (−2/−3) at 1.84 eV. That study's energy at a charge of −2 isn't plain r²SCAN's, whose self-interaction tends to spread a carrier. The trapped hole's energy is taken from its orbital, as calculated in the same structure without that carrier. Not all of that study's levels are settled.", "At a charge of −3, its 6 nearest O (at first 2.03 to 2.21 Å away) move about 0.2 Å outwards. At a charge of −2, with one unpaired electron and 76% of the atoms' spin on one O, its 6 nearest O (at first 2.03 to 2.21 Å away) move about 0.2 Å outwards. At a charge of +1, one O atom nearby moves 1.9 Å, into the empty site, and then has 2 O at 1.45 to 1.53 Å. At a charge of +3, one O atom nearby moves 1.5 Å towards the site, and then has 2 O at 1.38 to 1.62 Å, while one other O atom moves 1.2 Å towards the site, and 4 atoms have between them formed 2 O–O bonds of 1.38 to 1.43 Å.", "At a charge of 0, HSE06 leaves a force of 1.9 eV/Å, net of any in the perfect cell, on an atom of a localised state that misses being stable by 0.09 eV, so that state might gain up to some tenths of an eV by relaxing. With self-interaction taken out, the study in r²SCAN traps a hole 1.84 eV from the valence-band top, at a charge of −2. Methods can differ by half an eV or more on such a carrier, even on one structure.", "HSE06 often makes so wide a gap too narrow, by a few tenths of an eV or, in the widest, by over 2 eV, so levels may lie further from one edge or both than is given, and one just inside the true gap may be missed.", "The remaining notes are on the crystal's structure and ground state.", "The crystal lies 16 meV per atom above another structure of this formula, a measured one (COD 1528585) in space group Pnma."]}, "run_times": {"this_property": ["Our DFT code, r²SCAN single point (14 atoms, 80 k-points): 13 s on 4 vCPUs (AMD EPYC).", "Our DFT code, HSE06 single point (14 atoms, 48 k-points): 42 s on 16 vCPUs (AMD EPYC).", "Our DFT code, r²SCAN single point with band energies (14 atoms, 108 k-points, bands at 4 k-points): 12 s on 4 vCPUs (AMD EPYC).", "Our DFT code, r²SCAN DFPT Γ-point phonons, permittivity and Born charges with their ground state (14 atoms, 80 k-points, further k-points of its own for the field's response): 26 s on 16 vCPUs (AMD EPYC).", "pydefect, finite-size charge corrections, 65 runs: 2 to 7 s each on 4 vCPUs, summing to 3.1 min.", "Its runs, timed or not, include those on the perfect crystal, and the semilocal search for the defect's structures."]}}